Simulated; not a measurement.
{"formula": "BaIn6Sn2", "space_group": "P4/mmm", "property": "Bader charges", "method": {"name": "r²SCAN, with Bader's analysis of the density", "program": "our DFT code", "known_error": "In our tests on over 100 crystals, our DFT code's and VASP's mean charges of an element differed by 0.01 e in the median, and by about 0.3 e at most, in perchlorates, where our DFT code's match a calculation with all the electrons."}, "notes": ["Sites are numbered by element in the order of the structure's list, and are given only where an element's atoms differ by 0.05 e or more.", "A Bader charge is not an oxidation state: in a salt it's usually smaller, and in an alloy it also counts how the atoms share the space.", "Our own script averages the atoms' charges, and gives any maximum of the density on a bond between two like atoms of a non-metal or metalloid to those atoms.", "Electrons between the atoms, as in an electride, count as an atom's unless the density has a maximum there.", "The values leave out spin–orbit coupling.", "The remaining notes are on the crystal's structure and ground state.", "r²SCAN puts grey tin, the reference for Sn, about 0.1 eV per atom too far below white tin, the metal (against the real difference in Mehl et al., arXiv:2010.07168). So a metal's formation energy can be about 0.1 eV too high for each Sn atom, as our fit to measured intermetallics also finds, with a wide scatter. That changes its energy above the hull only where elemental Sn is a competing phase."], "values": {"mean_charges_e": {"Ba": 1.25, "In": 0.01, "Sn": -0.67}, "charges_of_unlike_sites_e": {"In1": 0.06, "In2": 0.09, "In3": -0.02}, "mean_basin_volumes_Å3": {"Ba": 30.2, "In": 27.6, "Sn": 35.1}}, "structure": {"cell": {"a": 4.781, "c": 11.642}, "sites": [["Ba", "1a", 0, 0, 0], ["In", "1b", 0, 0, 0.5], ["In", "1d", 0.5, 0.5, 0.5], ["In", "4i", 0, 0.5, 0.296], ["Sn", "2h", 0.5, 0.5, 0.1277]], "relaxed_in": "r²SCAN", "starting_structure": "a calculated one from the Alexandria database"}, "ground_state": {"method": "r²SCAN", "program": "our DFT code", "energy_above_hull_meV_per_atom": 93, "magnetic_order": "none"}, "run_times": {"this_property": ["Our DFT code, r²SCAN single point with Bader charges (9 atoms, 300 k-points): 22 s on 4 vCPUs (AMD EPYC)."]}}